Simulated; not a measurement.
{"film": "amorphous InGaZnO₄ (cooled at 270 K/ps)", "defect": "an oxygen vacancy", "method": "Plane-wave PAW DFT in VASP 6.6.1, with the potentials In_d, Ga_d_GW, Zn, O and H, at 450 eV, in a periodic amorphous cell of about 72 metal atoms, made self-consistent at the one k-point (¼, ¼, ¼). Each run begins with a rough one in PBEsol, which in a charged cell gives a BRMIX warning, as it starts from neutral atoms. Every run is a single point at a structure that r²SCAN relaxed in our DFT code, in a cell that a learned potential had quenched. A defect's structure is a minimum from a search about one site. It needn't be the lowest there, nor its charge the stable one. The cell has one defect for about 100 O, and a uniform background cancels any charge. Its O are matched to the perfect film's by the least movement, which also names any vacant site, and a distance from the defect is from the nearest of that site and its H. r²SCAN and LAK are meta-GGAs, and HSE06 is a screened hybrid. A shift is a core electron's binding energy, as XPS sees it, less its element's mean in the perfect cell. An initial-state shift has no hole, and is that of the depth of r²SCAN's 1s level, for the metals too. A shift with the hole comes from the cost in total energy of taking an electron from one atom's O 1s, In 3d, Ga 2p or Zn 2p shell and out of the cell, while the valence electrons relax, without spin, and the atoms and the other core electrons are held. That cost less the 1s level's depth is set against its mean over eight O, or two atoms of that metal, drawn at random from the perfect cell, and the difference is added to the initial-state shift. A defect's cell is aligned with the perfect one on the levels of the half of the atoms that lie furthest from the defect. The atoms described are any hydroxyl's O, the nearest metal to any H on metal and, where electrons are trapped, the nearby metal or pair of metals whose spheres gain most s electrons in r²SCAN. Beside an H, those must also match the metals that hold the electrons in our DFT code. If that leaves no O or no metal, the most changed one is added, which is that within 4 Å whose 1s level the defect moves most, up or down. In, Ga and Zn count as bonded to O within 2.65, 2.35 and 2.5 Å, and to H within 2.45, 2.2 and 2.25, and H to O within 1.3.", "film's_making": "The film is modelled by 8 cubic, periodic and stoichiometric cells of 168 atoms, with no surface and no hydrogen of their own. A learned potential cooled each from a melt, at 270 K/ps from 1,900 to 700 K, at no pressure. r²SCAN relaxed the cells to zero pressure, though a cube keeps a shear stress of about 1 GPa, and aged them: it put a vacancy (neutral, and +2) or a proton at each O, or a hydride beside each metal atom, relaxed, undid that and relaxed again, and kept any form that was over 0.04 eV lower with no O–O or metal–metal bond. A wider search can still find lower ones. A sputtered or ALD film isn't made so, and its structure may differ.", "known_errors": "An initial-state shift can have the wrong sign beside a defect: in our first 450 or so defects, r²SCAN's hole added 0.4 to 1.0 eV at a hydroxyl, and took 0.3 to 1.0 eV from a metal with trapped electrons, 0.2 ± 0.1 from a hydride's metal and 0.1 ± 0.2 from an O beside a vacancy. Beside a charged defect that was alone, with no free carriers, the shifts would be roughly 0.2 eV higher for each positive charge and lower for each negative one, which can be 100% of them, and that isn't added. The few drawn atoms leave the zero of the shifts with a hole unsure by about 0.04 eV, or 8% of a shift of 0.5 eV. In five defects' cells, a cutoff of 600 eV or four k-points moved r²SCAN's shifts by at most 0.01 eV, or 2% of their mean size. Between gases, such shifts were within about 5% of those of PySCF with all electrons, though each metal had only two or three gases. No larger cell was tried, and no second code has repeated a film.", "lab_check": "Against hydroxyls' measured O 1s shifts in eight crystalline hydroxides and oxyhydroxides, r²SCAN's were 14% (0.16 eV) off on average, mostly too small, which passes our bar of 25%. LAK's and HSE06's were 12% off. In amorphous InGaZnO₄, ZnGa₂O₄ and ZnAl₂O₄, seven separations of O 1s from a metal's line, less the same in that metal's own oxide, were 92% (0.23 eV) off in r²SCAN, which misses that bar, though the sources themselves scatter by 0.1 to 0.3 eV. The shifts of metal–metal bonds in GaSe and InSe had the right sign and were 33% too small, but are too few for a test. No shift at a vacancy or a hydride was checked.", "series": "XPS shifts: oxygen vacancies in amorphous InGaZnO₄ (cooled at 270 K/ps)", "cell": {"name": "cell 8, site 81", "atoms_with_no_defect": "In24 Ga24 Zn24 O96", "side_Å": 12.96, "film's_density_g/cm³": 5.75}, "charge": "+2", "metals_about_the_vacant_site_in_the_perfect_film": "In3Ga", "atoms_within_4_Å_of_the_defect_or_described_below,_by_their_numbers_in_this_cell,_xyz_in_Å": "the vacant site: 0.00 0.00 0.00; In 1: -1.02 1.27 1.21; O 127: -1.82 0.65 -0.71; In 11: -1.33 -1.34 -1.20; O 81: -0.23 -0.53 2.18; O 117: 0.24 -2.44 -0.35; O 93: 0.29 -0.57 -2.62; O 132: 2.28 1.35 -0.58; Ga 33: 1.56 0.73 -2.18; In 13: 0.78 -2.16 1.59; O 103: 0.34 2.94 1.16; O 105: 0.45 2.23 -2.33; O 112: 2.91 -1.05 1.48; O 91: -2.77 -2.09 0.16; In 5: 1.20 3.26 -0.69; O 158: 2.76 -1.74 -1.47; O 148: -2.74 0.70 2.38; Ga 27: 1.48 -3.08 -1.55", "about_this_form": ["This form is a minimum in r²SCAN, but not in HSE06. Relaxing it in HSE06 in our DFT code led to another structure, with a move of 0.5 Å. All values here, HSE06's included, are at r²SCAN's structure.", "The film doesn't go back once this defect is undone, so its changes include a lasting rearrangement."], "atoms": [{"line": "O 1s of atom 127", "is": "the most changed O within 4 Å", "neighbours_(and_how_many_O_each_metal_has)": "Ga at 2.01 Å (5 O), In at 2.11 Å (5 O), In at 2.17 Å (6 O)", "from_the_defect_Å": 2.05, "in_the_perfect_film": "Ga at 1.92 Å (5 O), Zn at 1.98 Å (5 O), In at 2.08 Å (6 O)", "moved_from_there_Å": 1.63, "initial-state_shift_in_r²SCAN_eV": -0.02, "of_which_the_change_from_the_perfect_film_eV": 0.73, "shift_with_the_hole_eV": {"r²SCAN": -0.13, "LAK": -0.12, "HSE06": -0.14}}, {"line": "In 3d of atom 11", "is": "the most changed metal within 4 Å", "neighbours": "O at 2.10, 2.11, 2.12, 2.12 and 2.29 Å; nearest metal Ga at 3.33 Å", "from_the_defect_Å": 2.24, "in_the_perfect_film": "O at 2.08, 2.10, 2.15, 2.26, 2.30 and 2.31 Å; nearest metal Ga at 3.17 Å", "moved_from_there_Å": 0.09, "initial-state_shift_in_r²SCAN_eV": 0.14, "of_which_the_change_from_the_perfect_film_eV": 0.47, "shift_with_the_hole_eV": {"r²SCAN": 0.18, "LAK": 0.15, "HSE06": 0.18}}], "other_atoms_within_4_Å": {"columns": "the atom (and its neighbours), its distance from the defect in Å, its initial-state shift in r²SCAN, and the change in that from the perfect film, in eV", "rows": ["In 1 (6 O) 2.03 0.10 -0.06", "O 81 (In3) 2.25 0.07 0.11", "O 117 (In2Ga) 2.47 0.27 0.04", "O 93 (InGa2) 2.70 0.42 0.27", "O 132 (InGaZn, was InGaZn2) 2.71 -0.20 -0.44", "Ga 33 (4 O) 2.78 0.24 -0.36", "In 13 (5 O) 2.80 0.66 0.18", "O 103 (In2Ga, was In2GaZn) 3.18 -0.20 0.36", "O 105 (InGa2) 3.26 0.04 -0.23", "O 112 (In2GaZn) 3.43 0.72 -0.20", "O 91 (In3) 3.48 -0.34 -0.07", "In 5 (5 O) 3.54 -0.28 -0.08", "O 158 (Ga2Zn) 3.58 0.08 -0.50", "O 148 (In4) 3.70 -0.33 -0.35", "Ga 27 (4 O) 3.75 -0.13 -0.26"]}, "initial-state_shifts_in_r²SCAN_of_the_cell's_95_O": {"mean_change_from_the_perfect_film_of_the_11_within_4_Å_eV": -0.02, "greatest_eV": {"here": 1.12, "at_the_same_sites_in_the_perfect_film": 0.92}, "number_over_+0.8_eV": {"here": 3, "at_the_same_sites_in_the_perfect_film": 5}}, "rough_addition_to_the_shifts_beside_the_defect_if_it_were_alone,_with_no_background_or_free_carriers,_as_a_point_charge_in_the_film's_calculated_static_permittivity_eV": 0.42, "mean_seconds_for_one_hole_on_16_vCPUs,_with_the_last_two_starting_from_r²SCAN's_orbitals": {"the start in PBEsol": 266, "r²SCAN": 436, "LAK": 515, "HSE06": 3151}, "run_times": ["r²SCAN ground state, with core levels and field gradients, in VASP, 2 runs (167 to 168 atoms): 419 to 765 s each on 16 vCPUs (AMD EPYC, Intel Xeon).", "single points with a core hole in r²SCAN, then LAK, then HSE06, in VASP, 2 runs (167 atoms): 4,306 to 4,435 s each on 16 vCPUs (AMD EPYC).", "LAK ground state, with core levels and field gradients, in VASP (167 atoms): 710 s on 16 vCPUs (Intel Xeon).", "HSE06 ground state, with core levels and field gradients, in VASP (167 atoms): 2,539 s on 16 vCPUs (AMD EPYC)."]}